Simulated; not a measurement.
{"formula": "Rb2La2IrO7", "space_group": "R-3c", "property": "relaxed structure and formation energy", "method": {"name": "r²SCAN", "program": "dft", "known_error": "On oxides and halides in our tests, it missed measured formation enthalpies by 0.07 eV per atom and volumes by 1% on average. Its competing phases and elements may have used any of our builds. Put on one zero, their energies agreed within 0.13 meV per atom in nine of ten, but about one magnetic run in fifty ended in another state."}, "notes": ["A learned potential took the relaxation's first steps, and DFT finished it. No distortion of lower symmetry was looked for, except any that an order of spins or orbitals brings, so the crystal may be unstable against one.", "The values with spin–orbit coupling rest on a further run, with no atom moved and the spins started along c. All the others leave it out.", "The hull is built from a list of measured and predicted phases of these elements, in the same method. Most of those were relaxed by a learned potential and then loosely by DFT, which in a few left the potential's cell as it was.", "In our tests the cohesive energies of 22 transition metals missed by 0.4 eV per atom on average, and a compound carries its elements' errors in proportion.", "A label such as O1 counts that element's sites, in the structure's order.", "The formation energy is relative to bcc Rb, double hcp La, fcc Ir and O₂ molecules.", "Our list of phases has no other structure of this formula, so none was compared.", "Its gap is called direct or indirect in the zone of the magnetic cell, which is twice as large as the crystal's primitive cell and folds its bands.", "With spin–orbit coupling a gap in r²SCAN is usually too narrow, so it needn't be nearer the real one than the gap without.", "The magnetic orders were compared without spin–orbit coupling, which is strong on Ir, and can change which is lowest.", "r²SCAN can choose the wrong magnetic order, or give one to a crystal that really has none."], "caution": "Some of these results are doubtful; see the notes after them.", "structure": {"cell": {"a": 5.763, "c": 39.646}, "sites": [["Rb", "12c", 0, 0, 0.087], ["La", "12c", 0, 0, 0.1918], ["Ir", "6b", 0, 0, 0], ["O", "6a", 0, 0, 0.25], ["O", "36f", 0.0183, 0.4345, 0.1929]], "relaxed_in": "r²SCAN", "before_relaxation": {"source": "a guess, made by putting other elements into another crystal's structure, and relaxing or resizing it with learned potentials", "space_group": "R-3c", "cell": {"a": 5.748, "c": 39.486}, "sites": [["Rb", "12c", 0, 0, 0.0867], ["La", "12c", 0, 0, 0.1914], ["Ir", "6b", 0, 0, 0], ["O", "6a", 0, 0, 0.25], ["O", "36f", 0.0162, 0.4332, 0.1928]]}}, "values": {"formation_energy_eV_per_atom": -2.31, "energy_above_hull_meV_per_atom": 0, "cohesive_energy_eV_per_atom": 5.34, "band_gap_eV": 1.07, "gap_is_direct": false, "least_direct_gap_eV": 1.08, "density_g_per_cm3": 6.58, "volume_Å3_per_atom": 15.84, "magnetic_order": "antiferromagnetic", "kind_of_order_is_decided_in_this_method": true, "net_moment_μB_per_formula_unit": 0.0, "formation_energy_with_spin_orbit_eV_per_atom": -2.317, "band_gap_with_spin_orbit_eV": 0.91, "dimensions_of_bonding": 3, "is_polar": false, "nearest_neighbours_Å": {"Ir–O": 1.93, "La–O": 2.31, "Rb–O": 2.79}, "neighbours": {"Rb": "9 O (3 at 2.79, 3 at 2.91 and 3 at 3.33 Å) and 3 Rb at 3.34 Å", "La": "7 O (1 at 2.31, 3 at 2.45 and 3 at 2.72 Å) [3 more O at 3.31 Å]", "Ir": "6 O at 1.93 Å [IrO₆ octahedron, angles 86 to 94°]", "O1": "2 La at 2.31 Å (180° apart) and 6 Rb at 3.33 Å", "O2": "1 Ir at 1.93 Å, 2 La at 2.45 and 2.72 Å and 2 Rb at 2.79 and 2.91 Å"}, "shortest_distances_of_other_pairs_Å": {"Rb–Ir": 3.45, "La–Ir": 3.47, "La–La": 3.88, "Rb–La": 3.97}, "lowest_mixture_of_other_formulas": [{"formula": "La6IrO12", "space_group": "R-3", "share_of_atoms": 0.528, "formation_energy_eV_per_atom": -3.132, "structure_is_from": "Alexandria"}, {"formula": "Rb3IrO5", "space_group": "P3_121", "share_of_atoms": 0.25, "formation_energy_eV_per_atom": -1.299, "structure_is_by_analogy": true}, {"formula": "Rb3IrO4", "space_group": "I4/mmm", "share_of_atoms": 0.222, "formation_energy_eV_per_atom": -1.363, "structure_is_from": "Alexandria"}], "energy_above_that_mixture_meV_per_atom": -29}, "notes_on_the_results": {"notes": ["Through its 7 O, La shares edges with 3 La and 3 Ir, and a corner with 1 La. Through its 6 O, Ir shares edges with 6 La. That count leaves out Rb.", "The relaxed crystal is itself among the listed phases, one built by analogy with a form of K₂Nd₂IrO₇.", "Its band edges weren't searched for again with spin–orbit coupling, so its gap with that may be too wide.", "Without a U, the gap in r²SCAN of a compound with moments on an open d shell can be several times too narrow."]}, "run_times": {"relaxation_and_ground_state": ["The learned potential PET-MAD, first guess at the structure, which DFT may not use (24 atoms): 21 s on 4 vCPUs (Intel Xeon).", "r²SCAN single point, 3 runs (24 atoms): from 11 s (50 k-points, light settings) to 25 s (32 k-points, spin-polarised) on 4 vCPUs (Intel Xeon), summing to 56 s.", "r²SCAN single point, 11 runs (spin-polarised): from 8 s (24 atoms, 144 k-points) to 49 s (48 atoms, 64 k-points, light settings) on 16 vCPUs, summing to 3.1 min.", "r²SCAN relaxation (24 atoms, 50 k-points, spin-polarised, 7 steps): 10 s on 16 vCPUs (AMD EPYC).", "r²SCAN single point with band energies, 3 runs (48 atoms, spin-polarised): from 26 s (12 k-points, bands at 10 k-points) to 67 s (72 k-points, bands at 31 k-points) on 16 vCPUs, summing to 2.6 min.", "r²SCAN+SOC single point with band energies (48 atoms, 12 k-points, bands at 10 k-points): 1.7 min on 16 vCPUs (Intel Xeon).", "Together these used 2.1 vCPU-hours."]}}